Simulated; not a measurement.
{"formula": "SrAg2TiS4", "space_group": "I222", "property": "lattice thermal conductivity", "of": {"temperature_K": 600}, "method": {"name": "the phonons' Boltzmann equation with three-phonon, four-phonon and isotope scattering, and wave-like tunnelling between branches, on forces from r²SCAN", "program": "The DFT code, phono3py 4.13 and FourPhonon 1.3, with our own scripts for the force constants", "known_error": "In our tests near 300 K, some in PBEsol, crystals that were too anharmonic for this method or had imaginary modes came out at 0.3 to 4 times the measured value."}, "notes": ["The crystal is taken as perfectly ordered, and any mixing of its elements on one kind of site, as in a solid solution, would usually lower the conductivity, and greatly if their masses differ widely.", "Wavevectors q are in the reciprocal axes of the conventional cell.", "The remaining notes are on the crystal's structure and ground state.", "r²SCAN puts Cu's and Ag's filled d levels too high, so such a compound's gap is typically 0.6 to 1.1 eV too narrow, and can close."], "caution": "Some of these results are doubtful; see the notes after them.", "structure": {"cell": {"a": 6.631, "b": 7.078, "c": 7.799}, "sites": [["Ag", "4i", 0, 0, 0.3118], ["Sr", "2b", 0.5, 0, 0], ["Ti", "2d", 0, 0.5, 0], ["S", "8k", 0.1899, 0.3065, 0.1687]], "relaxed_in": "r²SCAN", "starting_structure": "a calculated one from the Alexandria database"}, "values": {"conductivity_W_per_m_K": null}, "ground_state": {"method": "r²SCAN", "program": "dft", "energy_above_hull_meV_per_atom": 17, "magnetic_order": "none"}, "notes_on_the_results": {"notes": ["The conductivity isn't settled, since in displacements as large as thermal motion's at 600 K the cubic forces are 31.4% of the harmonic ones, and we trust force constants of the lattice at rest only up to 30%. The fitted force constants give no imaginary phonon.", "Its phonons' widths are on average 26.1% of their frequencies, counting none as over 100%, where we trust this perturbation theory only up to 8%. Without four-phonon scattering, whose calculated rates are unsure once they are so high, the mean width would be 13.9%. The solution itself came to 0.39 W/(m K), as a mean over directions. That and the figures below may be far off, and count as no values. In our tests, crystals that were too anharmonic mostly came out at 0.4 to 0.9 times their measured conductivities, but CuI at 4 times. The force constants were fitted to the forces in 178 randomly displaced supercells, with Born charges found by perturbation theory with r²SCAN.", "By direction, the solution came to 0.43 W/(m K) along a, 0.39 along b and 0.34 along c.", "The heat capacity is 1.77 MJ/(m³ K). In displacements as large as classical thermal motion's, the cubic forces are 31% of the harmonic ones. The strongest bonds set that figure, which says little of a loosely held atom. Over all the modes, most of which carry little heat, the phonons' widths are on average 26.1% of their frequencies, and would be 13.9% without four-phonon scattering. Four-phonon collisions make 34% of the scattering of those that carry the heat.", "Half of the heat is carried by phonons below 34 cm⁻¹, and nine tenths below 407, in a spectrum that reaches 439 and whose widest gap runs from 283 to 360. Half is carried by free paths of over 0.96 nm, in modes that hold 1.5% of the heat capacity. Half is carried by phonons that are faster than 1.5 km/s, and half by those that live longer than 0.79 ps. These medians follow whichever modes still carry the heat, so more scattering can raise them.", "By frequency, in steps of 50 cm⁻¹ from zero, the shares of the heat are 58, 11, 5, 4, 7, 2, 0, 1 and 12%. By branch, counted from the lowest at each wavevector, the first 6 carry 18, 23, 16, 3, 2 and 1%, and the other 18 together 36%.", "These are the 8 modes with the largest shares of the heat on this mesh of 1,458 wavevectors, each with its number of equivalent wavevectors, its frequency, speed and lifetime, and their joint share: branch 2 at q = (0, 0, 1/9), ×2, 8 cm⁻¹, 1.7 km/s, 27 ps, 2.8%; branch 3 at q = (1/9, 0, 1/9), ×4, 28 cm⁻¹, 3.5 km/s, 2.7 ps, 2.4%; branch 3 at q = (1/9, 0, 0), ×2, 24 cm⁻¹, 4.1 km/s, 3.0 ps, 2.4%; branch 3 at q = (0, 0, 1/9), ×2, 17 cm⁻¹, 3.3 km/s, 4.7 ps, 1.9%; branch 1 at q = (1/9, 1/9, 0), ×4, 12 cm⁻¹, 1.7 km/s, 8.5 ps, 1.8%; branch 1 at q = (0, 1/9, 0), ×2, 9 cm⁻¹, 1.7 km/s, 16 ps, 1.8%; branch 2 at q = (1/9, 1/9, 1/9), ×8, 17 cm⁻¹, 1.7 km/s, 4.7 ps, 1.7%; branch 2 at q = (1/9, 1/9, 0), ×4, 14 cm⁻¹, 1.7 km/s, 7.5 ps, 1.6%. The modes nearest Γ also stand for the longer waves that the mesh misses, so their shares, and those of the lowest frequencies, depend on the mesh. The four-phonon rates are sampled at random, so the lifetime and share of a mode that is scattered mostly that way can be far off.", "It would be 22% higher without four-phonon scattering, the same with one isotope of each element, and the same by relaxation times. Tunnelling between modes gives 65% of it, or 0.25 W/(m K), which is left out of the shares of the heat above. Our own correction for the longest sound waves, which phono3py's mesh samples poorly, gives 4% of the conductivity. In grains of 100 nm, whose walls scatter every phonon, it is 0.38 W/(m K), or 97% as much. That includes 0.25 W/(m K) of tunnelling, which was calculated again with the walls' scattering added to the modes' widths. Of the heat in those grains, tunnelling aside, half is carried below 38 cm⁻¹ and nine tenths below 408, and the lowest three branches carry 55%. With tunnelling, the conductivity within such a grain is 0.43 W/(m K) along a, 0.39 along b and 0.33 along c. Tunnelling isn't calculated again for the mean values without four-phonon scattering and with one isotope of each element, but is held at 0.25 W/(m K).", "By the fitted force constants, the lowest optical mode at Γ is 47 cm⁻¹, moving the atoms mostly along c, with 55% of its kinetic energy on Ag, 20% on S and 19% on Sr; and the lowest mode of the waves that double the cell, at the zone-boundary point q = (0, 0, 1), is 24 cm⁻¹, with 87% of its kinetic energy on Ag and 11% on S. Under 40 cm⁻¹ the fit can be off by tens of cm⁻¹, and can hide a weak instability. A mode can be low because its atoms are heavy, so these shares needn't show which atom is held most loosely.", "At 600 K its phonons are strongly damped. Heat then also shifts their frequencies, which is left out, and can change the value by a third or more.", "A separate calculation of its harmonic spectrum, by frozen waves, found no imaginary mode at its own wavevectors."]}, "run_times": {"this_property": ["Drawing of randomly displaced supercells: 1 s on 4 vCPUs (AMD EPYC).", "r²SCAN single point, 182 runs: from 10 s (24 atoms, 32 k-points) to 54 s (40 atoms, 72 k-points) on 16 vCPUs, summing to 61 min.", "r²SCAN DFPT permittivity and Born charges with their ground state (8 atoms, 6×6×6 k-mesh, further k-points of its own for the field's response): 97 s on 16 vCPUs (AMD EPYC).", "phono3py and FourPhonon, phonon Boltzmann transport with three-phonon scattering and randomly sampled four-phonon processes, after a fit of force constants to given forces (8 atoms, 1,458 three-phonon q-points): 6.1 min on 16 vCPUs (AMD EPYC).", "Together these used 18 vCPU-hours."]}}